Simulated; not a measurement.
{"formula": "Li8Ta2O9", "space_group": "P-1", "property": "point defect", "of": {"defect": "O vacancy", "site": ["O", "2i", 0.4231, 0.3627, 0.0569]}, "method": {"name": "DD-RSH-CAM supercell at one k-point, with the atoms held where r²SCAN left them after a search in PBEsol, and corrected for its size", "program": "VASP 6.6.1, with our DFT code for the band gap and the permittivities, and pydefect 0.10.1 for the correction", "known_error": "Seven anion vacancies' levels were 0.2 eV from measured ones on average."}, "notes": ["The exact exchange is cut off at 7.0 Å, the radius of a sphere of the supercell's volume, but the nearest images lie only 8.8 Å apart. A bond's or an ion's electrons spread over an Å or two, so they partly exchange with their own copies, which lowers the valence band, and can put a level in DD-RSH-CAM too high in the gap by perhaps 0.2 eV.", "The remaining notes are on the crystal's structure and ground state.", "In a wide-gap oxide of Ti, V, Nb, Ta, Mo or W, the gap in r²SCAN is typically 0 to 15% below the measured edge of absorption, by our tests."], "caution": "Some of these results are doubtful; see the notes after them.", "structure": {"cell": {"a": 5.846, "b": 8.753, "c": 15.172, "alpha": 87.21, "beta": 79.21, "gamma": 70.63}, "sites": [["Li", "2i", 0.0259, 0.1259, 0.0415], ["Li", "2i", 0.0695, 0.6217, 0.4637], ["Li", "2i", 0.0909, 0.878, 0.7354], ["Li", "2i", 0.0976, 0.4095, 0.1404], ["Li", "2i", 0.1726, 0.6242, 0.237], ["Li", "2i", 0.1753, 0.8704, 0.5369], ["Li", "2i", 0.2061, 0.3729, 0.9603], ["Li", "2i", 0.242, 0.9095, 0.3479], ["Li", "2i", 0.287, 0.6269, 0.0493], ["Li", "2i", 0.2897, 0.3757, 0.764], ["Li", "2i", 0.3292, 0.1295, 0.4459], ["Li", "2i", 0.3716, 0.8388, 0.1587], ["Li", "2i", 0.4188, 0.379, 0.5219], ["Li", "2i", 0.4405, 0.877, 0.9794], ["Li", "2i", 0.4481, 0.1237, 0.2623], ["Li", "2i", 0.4727, 0.6602, 0.6468], ["Ta", "2i", 0.0077, 0.375, 0.3487], ["Ta", "2i", 0.1403, 0.1231, 0.8558], ["Ta", "2i", 0.2427, 0.129, 0.6391], ["Ta", "2i", 0.391, 0.6254, 0.8543], ["O", "2i", 0.0223, 0.355, 0.857], ["O", "2i", 0.0361, 0.1384, 0.5549], ["O", "2i", 0.0408, 0.874, 0.2524], ["O", "2i", 0.1021, 0.3766, 0.6591], ["O", "2i", 0.1005, 0.6351, 0.9401], ["O", "2i", 0.1304, 0.1434, 0.3433], ["O", "2i", 0.1459, 0.8889, 0.0632], ["O", "2i", 0.194, 0.6238, 0.7496], ["O", "2i", 0.205, 0.3852, 0.4359], ["O", "2i", 0.2641, 0.8733, 0.8414], ["O", "2i", 0.277, 0.6128, 0.5605], ["O", "2i", 0.3088, 0.3724, 0.247], ["O", "2i", 0.3413, 0.1117, 0.9426], ["O", "2i", 0.3591, 0.8968, 0.6425], ["O", "2i", 0.4217, 0.1255, 0.7501], ["O", "2i", 0.4231, 0.3627, 0.0569], ["O", "2i", 0.4753, 0.8556, 0.441], ["O", "2i", 0.4886, 0.6056, 0.1559]], "relaxed_in": "r²SCAN", "starting_structure": "a guess, made by putting other elements into another crystal's structure, and relaxing or resizing it with learned potentials"}, "values": {"stable_charges": null, "transition_levels": null}, "ground_state": {"method": "r²SCAN", "program": "our DFT code", "energy_above_hull_meV_per_atom": 0, "magnetic_order": "none"}, "notes_on_the_results": {"notes": ["Charges from +2 to −2 were calculated, in a supercell of 152 atoms whose images lie 8.8 Å apart. There, at one mean-value k-point, away from Γ, VASP relaxed twelve defect structures with PBEsol, and then, with r²SCAN, the best at each charge that the defect held. A relaxation stops, often at its first step in the second functional, once it is predicted to gain under 4 meV more in the first or 8 meV in the second, and that gain is counted. One that runs out of steps may have up to 50 meV left. The size correction (after Kumagai and Oba) uses a static permittivity of 15.5 to 18.0 by axis. Of three sites it is on the one that is lowest at a charge of +2, by 0.02 and 0.41 eV in PBEsol. Its other charges were started only there, and on another site its levels may differ. Of the 18 sites that O has, only three were calculated.", "VASP then ran DD-RSH-CAM on four of the defect's structures and on the perfect cell, with the atoms held. Those are the states that were stable in r²SCAN or might become so, and the hybrid hasn't tested any other charge. The valence-band top is the perfect cell's highest level, moved by r²SCAN's step from its k-point to the true top, and the gap of 7.4 eV is DD-RSH-CAM's by our DFT code. These values leave out spin–orbit coupling, which narrows the ground state's gap by 0.03 eV. DD-RSH-CAM's share of exact exchange falls from 100% at short range to 29% at long range, which is the inverse of the crystal's electronic permittivity, and is half way between at 0.4 Å. Where a band edge is made of d levels whose shell isn't full, DD-RSH-CAM's gap can be far too wide: by 1 to 3 eV in the monoxides from MnO to NiO (Liu et al., 2020, J. Phys.: Condens. Matter 32, 015502). In our tests it is 0.7 eV too wide in TiO₂, whose shell is empty, and in LiCoO₂, whose cobalt has no moment, it is 6.5 eV where HSE06 gives 4.2.", "Its levels in DD-RSH-CAM aren't settled, since the exact exchange reaches too far for a supercell of this shape.", "Counting from the valence-band top, the study from r²SCAN's energies, in HSE06's gap of 5.6 eV, has (+2/+1) at 3.70 eV; (+1/0) at 4.47 eV; (0/−1) at 5.37 eV. That puts (+2/+1) 1.86 eV, (+1/0) 1.10 eV and (0/−1) 0.20 eV below HSE06's conduction-band bottom.", "These further numbers aren't settled. By DD-RSH-CAM's own states, at +2, +1, 0 and −1, (+2/+1) lies 2.31 eV below the conduction-band bottom, (+1/0) lies 1.75 eV below the conduction-band bottom and (0/−1) lies 0.87 eV below the conduction-band bottom."]}, "run_times": {"this_property": ["Our DFT code, r²SCAN DFPT permittivity and Born charges with their ground state (76 atoms, 16 k-points, further k-points of its own for the field's response): 65 s on 16 vCPUs (AMD EPYC).", "Our DFT code, RPA@r²SCAN dielectric matrix at one q-point with its ground state (76 atoms, 2 k-points, 3,001 empty bands, 100 eV screening cutoff): 5.1 min on 16 vCPUs (AMD EPYC).", "Our DFT code, DD-RSH-CAM single point (76 atoms, 12 k-points): 5.6 min on 32 vCPUs (AMD EPYC).", "Our DFT code, DD-RSH-CAM's screened stand-in single point with band energies (76 atoms, 12 k-points, bands at 6 k-points): 12 min on 32 vCPUs (AMD EPYC).", "Our DFT code, r²SCAN single point (76 atoms, 16 k-points): 16 s on 16 vCPUs (AMD EPYC).", "Our DFT code, HSE06 single point with band energies (76 atoms, 12 k-points, bands at 6 k-points): 6.6 min on 32 vCPUs (AMD EPYC).", "Our DFT code, r²SCAN single point with band energies (76 atoms, 30 k-points, bands at 4 k-points): 20 s on 16 vCPUs (AMD EPYC).", "Our DFT code, r²SCAN DFPT Γ-point phonons, permittivity and Born charges with their ground state (76 atoms, 16 k-points, further k-points of its own for the field's response): 7.3 min on 16 vCPUs (AMD EPYC).", "pydefect, finite-size charge corrections, 16 runs: 2 to 4 s each on 4 vCPUs, summing to 45 s.", "Its runs, timed or not, include those on the perfect crystal, and the semilocal search for the defect's structures."]}}